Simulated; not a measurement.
{"formula": "Ca2MgCu3", "space_group": "R-3m", "property": "electric field gradients and quadrupole couplings", "method": {"name": "r²SCAN", "program": "dft", "known_error": "In our tests on 74 crystals, 83 quadrupole couplings of various elements lay typically 10% from the measured ones, and within 25% four times in five, though small ones can be far off."}, "notes": ["The gradients are for atoms at rest. Vzz is the tensor's principal value of largest size. A coupling is the size of eQVzz/h, for the isotope's tabulated quadrupole moment Q (Stone, IAEA, INDC(NDS)-0833, 2021)."], "caution": "Some of these results are doubtful; see the notes after them.", "structure": {"cell": {"a": 5.534, "c": 13.126}, "sites": [["Ca", "6c", 0, 0, 0.3767], ["Mg", "3a", 0, 0, 0], ["Cu", "9d", 0.5, 0, 0.5]], "relaxed_in": "r²SCAN", "starting_structure": "a calculated one from the Alexandria database"}, "values": {"sites": {"Ca": {"Vzz_1e21_V_per_m2": 0.36, "asymmetry": 0.0, "isotope": "43Ca", "quadrupole_coupling_size_MHz": 0.359, "highest_NQR_line_MHz": 0.077}, "Mg": {"Vzz_1e21_V_per_m2": -0.75, "asymmetry": 0.0, "isotope": "25Mg", "quadrupole_coupling_size_MHz": 3.6, "highest_NQR_line_MHz": 1.08}, "Cu": {"Vzz_1e21_V_per_m2": -2.47, "asymmetry": 0.81, "Vzz_axis": "at right angles to c", "isotope": "63Cu", "quadrupole_coupling_size_MHz": 13.1, "highest_NQR_line_MHz": 7.25}}}, "ground_state": {"method": "r²SCAN", "program": "dft", "energy_above_hull_meV_per_atom": 93, "magnetic_order": "none"}, "notes_on_the_results": {"notes": ["By Löwdin's projections, Cu's d orbitals hold 9.80 electrons, and dxy + dx²−y² − (dxz + dyz)/2 − dz² is −0.01, with z along the axis of Vzz. These counts move charge from anions to cations, so they compare only between sites with like neighbours, and to about 0.03 electron. A positive imbalance makes Vzz more positive, but uneven p orbitals, which aren't counted, often outweigh it.", "At Ca and Mg, a coarser mesh of k-points may change the gradient by up to a quarter, or by 0.04 × 10²¹ V/m² where it is small.", "Where the asymmetry is near 1, Vzz's sign and axis say little."]}, "run_times": {"this_property": ["r²SCAN single point with electric field gradients (6 atoms, 15×15×15 k-mesh): 12 s on 16 vCPUs (AMD EPYC).", "r²SCAN single point with electric field gradients (6 atoms, 12×12×12 k-mesh): 22 s on 4 vCPUs (AMD EPYC).", "r²SCAN single point (6 atoms, 9×9×9 k-mesh): 18 s on 4 vCPUs (AMD EPYC).", "Together these used 5.9 vCPU-minutes."]}}